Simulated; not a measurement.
{"film": "amorphous In–Ga–Zn oxide (In:Ga:Zn = 2:1:3)", "defect": "an oxygen vacancy", "method": "Plane-wave PAW DFT in VASP 6.6.1, with the potentials In_d, Ga_d_GW, Zn, O and H, at 450 eV, in a periodic amorphous cell of about 72 metal atoms, made self-consistent at the one k-point (¼, ¼, ¼). Each run begins with a rough one in PBEsol, which in a charged cell gives a BRMIX warning, as it starts from neutral atoms. Every run is a single point at a structure that r²SCAN relaxed in our DFT code, in a cell that a learned potential had quenched. A defect's structure is a minimum from a search about one site. It needn't be the lowest there, nor its charge the stable one. The cell has one defect for about 100 O, and a uniform background cancels any charge. Its O are matched to the perfect film's by the least movement, which also names any vacant site, and a distance from the defect is from the nearest of that site and its H. r²SCAN and LAK are meta-GGAs, and HSE06 is a screened hybrid. A shift is a core electron's binding energy, as XPS sees it, less its element's mean in the perfect cell. An initial-state shift has no hole, and is that of the depth of r²SCAN's 1s level, for the metals too. A shift with the hole comes from the cost in total energy of taking an electron from one atom's O 1s, In 3d, Ga 2p or Zn 2p shell and out of the cell, while the valence electrons relax, without spin, and the atoms and the other core electrons are held. That cost less the 1s level's depth is set against its mean over eight O, or two atoms of that metal, drawn at random from the perfect cell, and the difference is added to the initial-state shift. A defect's cell is aligned with the perfect one on the levels of the half of the atoms that lie furthest from the defect. The atoms described are any hydroxyl's O, the nearest metal to any H on metal and, where electrons are trapped, the nearby metal or pair of metals whose spheres gain most s electrons in r²SCAN. Beside an H, those must also match the metals that hold the electrons in our DFT code. If that leaves no O or no metal, the most changed one is added, which is that within 4 Å whose 1s level the defect moves most, up or down. In, Ga and Zn count as bonded to O within 2.65, 2.35 and 2.5 Å, and to H within 2.45, 2.2 and 2.25, and H to O within 1.3. Sites with no such form, which can be most of them, give no value. Two sites that lead to one form count once, and a quantity is over those that have it in all its methods.", "film's_making": "The film is modelled by 7 cubic, periodic and stoichiometric cells of 162 atoms, with no surface and no hydrogen of their own. A learned potential cooled each from a melt, at 10 K/ps from 1,900 to 700 K, at no pressure. 3 more of this film's cells were dropped for beginning to crystallise. r²SCAN relaxed the cells to zero pressure, though a cube keeps a shear stress of about 1 GPa, and aged them: it put a vacancy (neutral, and +2) or a proton at each O, or a hydride beside each metal atom, relaxed, undid that and relaxed again, and kept any form that was over 0.04 eV lower with no O–O or metal–metal bond. A wider search can still find lower ones. A sputtered or ALD film isn't made so, and its structure may differ.", "known_errors": "An initial-state shift can have the wrong sign beside a defect: in our first 450 or so defects, r²SCAN's hole added 0.4 to 1.0 eV at a hydroxyl, and took 0.3 to 1.0 eV from a metal with trapped electrons, 0.2 ± 0.1 from a hydride's metal and 0.1 ± 0.2 from an O beside a vacancy. Beside a charged defect that was alone, with no free carriers, the shifts would be roughly 0.2 eV higher for each positive charge and lower for each negative one, which can be 100% of them, and that isn't added. The few drawn atoms leave the zero of the shifts with a hole unsure by about 0.04 eV, or 8% of a shift of 0.5 eV. In five defects' cells, a cutoff of 600 eV or four k-points moved r²SCAN's shifts by at most 0.01 eV, or 2% of their mean size. Between gases, such shifts were within about 5% of those of PySCF with all electrons, though each metal had only two or three gases. No larger cell was tried, and no second code has repeated a film.", "lab_check": "Against hydroxyls' measured O 1s shifts in eight crystalline hydroxides and oxyhydroxides, r²SCAN's were 14% (0.16 eV) off on average, mostly too small, which passes our bar of 25%. LAK's and HSE06's were 12% off. In amorphous InGaZnO₄, ZnGa₂O₄ and ZnAl₂O₄, seven separations of O 1s from a metal's line, less the same in that metal's own oxide, were 92% (0.23 eV) off in r²SCAN, which misses that bar, though the sources themselves scatter by 0.1 to 0.3 eV. The shifts of metal–metal bonds in GaSe and InSe had the right sign and were 33% too small, but are too few for a test. No shift at a vacancy or a hydride was checked.", "summary_of": "XPS shifts", "density_g/cm³": 6.06, "cells": 7, "the Ga 2p shift of a metal with a share of the trapped electrons at charge 0, with the hole, in eV": {"values": 7, "how_many_of_those_are_of_a_form_that": {"is shallow in r²SCAN, and may ionise in a larger cell": 2}, "mean": {"r²SCAN": -0.6, "LAK": -0.65, "HSE06": -0.67}, "standard_deviation": {"r²SCAN": 0.31, "LAK": 0.35, "HSE06": 0.34}, "least": {"r²SCAN": -1.28, "LAK": -1.42, "HSE06": -1.41}, "most": {"r²SCAN": -0.37, "LAK": -0.39}}, "the In 3d shift of a metal with a share of the trapped electrons at charge 0, with the hole, in eV": {"values": 24, "how_many_of_those_are_of_a_form_that": {"leaves a lasting rearrangement of the film": 5, "is shallow in r²SCAN, and may ionise in a larger cell": 7}, "standard_deviation": {"r²SCAN": 0.22, "LAK": 0.24, "HSE06": 0.27}, "least": {"r²SCAN": -0.72, "LAK": -0.77, "HSE06": -0.91}, "most": {"r²SCAN": -0.01, "LAK": 0.03, "HSE06": 0.01}, "mean_by_the_atom's_neighbours,_or_for_a_hydroxyl's_H_by_its_O's": {"3 O (4 values)": {"r²SCAN": -0.36, "LAK": -0.38, "HSE06": -0.4}, "4 O (15 values)": {"r²SCAN": -0.39, "LAK": -0.4, "HSE06": -0.46}, "5 O (5 values)": {"r²SCAN": -0.53, "LAK": -0.56, "HSE06": -0.64}}}, "the In 3d shift of the most changed metal within 4 Å at charge +2, with the hole, in eV": {"values": 13, "how_many_of_those_are_of_a_form_that": {"lies over another that a wider search found at its site": 1, "leaves a lasting rearrangement of the film": 2}, "mean": {"r²SCAN": 0.35, "LAK": 0.34}, "standard_deviation": {"r²SCAN": 0.34, "LAK": 0.35, "HSE06": 0.39}, "least": {"r²SCAN": -0.1, "HSE06": -0.06}, "most": {"r²SCAN": 1.2, "LAK": 1.2, "HSE06": 1.46}, "mean_by_the_atom's_neighbours,_or_for_a_hydroxyl's_H_by_its_O's": {"4 O (3 values)": {"r²SCAN": 0.32, "LAK": 0.29, "HSE06": 0.38}, "5 O (8 values)": {"r²SCAN": 0.22, "LAK": 0.22, "HSE06": 0.26}}}, "the O 1s shift of the most changed O within 4 Å at charge +2, with the hole, in eV": {"values": 30, "how_many_of_those_are_of_a_form_that": {"leaves a lasting rearrangement of the film": 10, "lies over another that a wider search found at its site": 6}, "mean": {"r²SCAN": 0.34, "LAK": 0.35, "HSE06": 0.36}, "least": {"r²SCAN": -0.58, "LAK": -0.61, "HSE06": -0.62}, "most": {"r²SCAN": 1.17, "LAK": 1.22, "HSE06": 1.26}, "mean_by_the_atom's_neighbours,_or_for_a_hydroxyl's_H_by_its_O's": {"In3Zn (3 values)": {"r²SCAN": 0.25, "LAK": 0.27, "HSE06": 0.28}, "InGaZn2 (5 values)": {"r²SCAN": 0.58, "LAK": 0.59, "HSE06": 0.61}, "InZn3 (7 values)": {"r²SCAN": 0.17, "LAK": 0.17, "HSE06": 0.17}}}, "the O 1s shift of the most changed O within 4 Å at charge 0, with the hole, in eV": {"values": 27, "how_many_of_those_are_of_a_form_that": {"leaves a lasting rearrangement of the film": 5, "is shallow in r²SCAN, and may ionise in a larger cell": 7}, "mean": {"r²SCAN": -0.14, "LAK": -0.16, "HSE06": -0.16}, "standard_deviation": {"r²SCAN": 0.44, "LAK": 0.44, "HSE06": 0.46}, "most": {"r²SCAN": 0.62, "LAK": 0.59, "HSE06": 0.6}, "mean_by_the_atom's_neighbours,_or_for_a_hydroxyl's_H_by_its_O's": {"In2Ga (3 values)": {"r²SCAN": -0.05, "LAK": -0.04, "HSE06": -0.06}, "In2Zn2 (4 values)": {"r²SCAN": -0.35, "LAK": -0.37, "HSE06": -0.37}, "InGaZn2 (5 values)": {"r²SCAN": 0.32, "LAK": 0.3, "HSE06": 0.31}}}, "the Zn 2p shift of a metal with a share of the trapped electrons at charge 0, with the hole, in eV": {"values": 7, "how_many_of_those_are_of_a_form_that": {"is shallow in r²SCAN, and may ionise in a larger cell": 1, "leaves a lasting rearrangement of the film": 2}, "mean": {"LAK": 0.07, "HSE06": 0.09}, "standard_deviation": {"r²SCAN": 0.23, "LAK": 0.24, "HSE06": 0.24}, "most": {"r²SCAN": 0.61, "LAK": 0.58, "HSE06": 0.6}}, "the Zn 2p shift of the most changed metal within 4 Å at charge +2, with the hole, in eV": {"values": 17, "how_many_of_those_are_of_a_form_that": {"leaves a lasting rearrangement of the film": 8, "lies over another that a wider search found at its site": 5}, "mean": {"r²SCAN": 0.39, "LAK": 0.4}, "standard_deviation": {"LAK": 0.44, "HSE06": 0.45}, "least": {"r²SCAN": -0.53, "LAK": -0.58, "HSE06": -0.5}, "most": {"LAK": 1.16, "HSE06": 1.24}, "mean_by_the_atom's_neighbours,_or_for_a_hydroxyl's_H_by_its_O's": {"3 O (5 values)": {"r²SCAN": 0.72, "LAK": 0.73, "HSE06": 0.78}, "4 O (11 values)": {"r²SCAN": 0.26, "LAK": 0.26, "HSE06": 0.29}}}, "the change from the perfect film in the mean initial-state shift of the O within 4 Å of the defect at charge +2, in eV": {"values": 30, "how_many_of_those_are_of_a_form_that": {"leaves a lasting rearrangement of the film": 10, "lies over another that a wider search found at its site": 6}, "mean": {"r²SCAN": 0.18}, "least": {"r²SCAN": -0.25}}, "the change from the perfect film in the mean initial-state shift of the O within 4 Å of the defect at charge 0, in eV": {"values": 27, "how_many_of_those_are_of_a_form_that": {"leaves a lasting rearrangement of the film": 5, "is shallow in r²SCAN, and may ionise in a larger cell": 7}, "mean": {"r²SCAN": 0.04}, "standard_deviation": {"r²SCAN": 0.08}}, "the change from the perfect film in the number of the cell's O with an initial-state shift of over +0.8 eV at charge +2": {"values": 30, "how_many_of_those_are_of_a_form_that": {"leaves a lasting rearrangement of the film": 10, "lies over another that a wider search found at its site": 6}, "mean": {"r²SCAN": 0.73}, "standard_deviation": {"r²SCAN": 1.08}, "least": {"r²SCAN": -1.0}, "most": {"r²SCAN": 4.0}}, "the change from the perfect film in the number of the cell's O with an initial-state shift of over +0.8 eV at charge 0": {"values": 27, "how_many_of_those_are_of_a_form_that": {"leaves a lasting rearrangement of the film": 5, "is shallow in r²SCAN, and may ionise in a larger cell": 7}, "mean": {"r²SCAN": 0.37}, "standard_deviation": {"r²SCAN": 0.79}, "least": {"r²SCAN": -1.0}, "most": {"r²SCAN": 3.0}}}